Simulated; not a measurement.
{"formula": "SrMnF4", "space_group": "Cmcm", "property": "refractive index and optical absorption", "method": {"name": "r²SCAN+U by independent particles, moved to HSE06's gap, without excitons, local fields, phonons or spin–orbit coupling", "program": "dft", "known_error": "We have no test on magnets, and in our tests on 54 other crystals with direct gaps over 1.2 eV, it missed the refractive index measured below the gap by 3% on average."}, "notes": ["In a magnet one shift for all transitions is crude, and those within an ion's own shell, which colour many such crystals, are missing.", "The onsets share the error of HSE06's gap. We have no test on such salts of divalent manganese, and in our tests on ten ionic halides without moments, to which it gave 4 to 6 eV, HSE06 was 1.1 to 2.6 eV narrower than the measured band gap.", "The remaining notes are on the crystal's structure and ground state.", "In our tests on five chlorides and bromides, the gap in r²SCAN with a U was up to 1.5 eV too narrow. We have tested no fluoride, whose gap may be several eV too narrow.", "r²SCAN+U can choose the wrong magnetic order, or give one to a crystal that really has none."], "caution": "The crystal's structure or ground state is in some doubt; see the notes after the results.", "values": {"refractive_index_at_long_wavelengths": 1.46, "electronic_permittivity": 2.14, "refractive_index_at_589_nm": 1.47, "refractive_index_at_589_nm_by_polarisation": {"along a": 1.48, "along b": 1.47, "along c": 1.48}, "birefringence_at_long_wavelengths": 0.007, "birefringence_at_589_nm": 0.008, "abbe_number": 74, "onset_of_direct_absorption_at_1_per_μm_eV": 6.27, "onset_above_band_gap_eV": 1.77, "onset_of_direct_absorption_at_10_per_μm_eV": 7.14, "direct_absorption_at_589_nm_per_μm": 0, "efficiency_of_an_ideal_solar_cell_0.5_μm_thick_by_direct_absorption_percent": 0.0}, "structure": {"cell": {"a": 4.155, "b": 15.953, "c": 5.654}, "sites": [["Sr", "4c", 0, 0.3171, 0.25], ["Mn", "4c", 0, 0.0907, 0.25], ["F", "4a", 0, 0, 0], ["F", "4c", 0, 0.6187, 0.25], ["F", "8f", 0, 0.1904, 0.5096]], "relaxed_in": "r²SCAN+U (U = 1.7 eV on Mn)", "starting_structure": "a calculated one from the Alexandria database"}, "ground_state": {"method": "r²SCAN+U", "program": "dft", "energy_above_hull_meV_per_atom": 87, "magnetic_order": "antiferromagnetic"}, "notes_on_the_results": {"notes": ["Every transition is moved up by 1.06 eV, which makes the least direct gap 4.50 eV, as in HSE06. That is also its band gap.", "The transition across r²SCAN+U's least direct gap is forbidden or nearly so: its Kane energy 2|p|²/m is under 0.01 eV. No transition at that point up to 3.0 eV higher has a mean Kane energy of 1 eV.", "Direct absorption that is under 1 per μm, but can still matter in a thick piece, begins at the least direct gap of 4.50 eV.", "Some polarisation reaches 1 per μm at 5.90 eV, and at 6.76 eV all of them do, a spread of 0.86 eV. By axis, it is first reached at 5.90 eV along a, 6.18 eV along b and 6.76 eV along c. In between, the strongest absorption falls back to 1.3 per μm, at 6.57 eV.", "Up to 11 eV, the mean ε₂, smoothed by 0.1 eV, has peaks of 0.74 at 8.1 eV and 0.73 at 9.1 eV.", "The remaining notes are on the crystal's structure and ground state.", "Another structure of this formula, one from Alexandria in space group I4_1/a, lies 57 meV per atom below the crystal."]}, "run_times": {"this_property": ["HSE06 single point with band energies (24 atoms, 18 k-points, bands at 6 k-points, spin-polarised): 60 s on 16 vCPUs (Intel Xeon).", "r²SCAN+U single point with independent-particle optics (24 atoms, 120 k-points, 60-point k-mesh for the optics, 224 bands, k·p interpolation between the k-points, spin-polarised): 2.3 min on 16 vCPUs (Intel Xeon).", "r²SCAN+U single point with independent-particle optics (24 atoms, 120 k-points, 1 k-point for the optics, 80 empty bands, spin-polarised): 65 s on 16 vCPUs (Intel Xeon).", "Together these used 70 vCPU-minutes."]}}